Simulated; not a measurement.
{"formula": "NaCuI2Br6", "space_group": "P-1", "property": "orbital make-up of the electronic states", "method": {"name": "r²SCAN+rVV10, with Löwdin's projections of the states", "program": "our DFT code", "known_error": "In our tests on 61 crystals, our DFT code and VASP agreed within 0.05 eV on a centre and 1 point on a share nine times in ten, but another choice of orbitals often changes a share by 10 to 60% of itself, and typically moves a centre by 0.1 eV, or by 0.3 for an early metal's d and 0.7 for a metal's p."}, "notes": ["Our DFT code projects the states on free atoms' orbitals, made orthogonal by Löwdin's method, and our own script averages over energy, so counts and shares are approximate.", "A shell's centre is the mean energy of the middle 80% of its filled states, over all its element's atoms, and its marks are the means around their 10% and 90% points. Its count includes its share of the bonds, so a formally empty shell has one too.", "Energies are from the valence-band top, and states are counted down to −12 eV, or −17 for I 5p and Br 4p. A shell may have gaps between its marks, so its centre is a mean and needn't be a level. Weight in a distant band can pull a mark far out, and the centre too.", "The shares of the highest filled and the lowest empty state are means over any states that are degenerate with them. Those within 0.3 eV can differ, since a flatter band nearby can outweigh that state.", "The rest of the states lies in shells that aren't named, such as most elements' outer s, or in no orbital, as between the atoms. Most metals' empty p shells aren't projected on, so their neighbours' counts and shares take in part of that weight.", "These states are calculated without spin–orbit coupling, which would split Br 4p and I 5p, and could mix or swap the make-up of the band edges.", "The remaining notes are on the crystal's structure and ground state.", "r²SCAN+rVV10 puts Cu's and Ag's filled d levels too high, so such a compound's gap is typically 1 to 2 eV too narrow, and can close.", "With spin–orbit coupling a gap in r²SCAN+rVV10 is usually too narrow, so it needn't be nearer the real one than the gap without."], "values": {"filled_shells": {"Cu 3d": {"electrons_per_atom": 9.4, "centre_eV": -2.88, "lower_mark_eV": -4.3, "upper_mark_eV": -1.4}, "I 5p": {"electrons_per_atom": 4.8, "centre_eV": -1.97, "lower_mark_eV": -4.8, "upper_mark_eV": -0.3}, "Br 4p": {"electrons_per_atom": 5.3, "centre_eV": -2.16, "lower_mark_eV": -4.5, "upper_mark_eV": -0.6}}, "shares_within_0.3_eV_of_the_valence_band_top_percent": {"I 5p": 53, "Br 4p": 42, "Cu 3d": 3, "the rest": 1}, "shares_within_0.3_eV_of_the_conduction_band_bottom_percent": {"Br 4p": 62, "Cu 3d": 22, "I 5p": 14, "the rest": 2}, "shares_of_the_highest_filled_state_percent": {"I 5p": 61, "Br 4p": 37, "Cu 3d": 1, "the rest": 1}, "shares_of_the_lowest_empty_state_percent": {"Br 4p": 57, "Cu 3d": 22, "I 5p": 19, "the rest": 2}}, "structure": {"cell": {"a": 6.196, "b": 7.287, "c": 8.117, "alpha": 104.32, "beta": 111.33, "gamma": 102.51}, "sites": [["Na", "1a", 0, 0, 0], ["Cu", "1g", 0, 0.5, 0.5], ["I", "2i", 0.3273, 0.7387, 0.1654], ["Br", "2i", 0.125, 0.7831, 0.4177], ["Br", "2i", 0.1926, 0.3135, 0.3647], ["Br", "2i", 0.498, 0.2745, 0.0883]], "relaxed_in": "r²SCAN+rVV10", "starting_structure": "a calculated one from the Alexandria database"}, "ground_state": {"method": "r²SCAN+rVV10", "program": "our DFT code", "energy_above_hull_meV_per_atom": 75, "magnetic_order": "none"}, "notes_on_the_results": {"notes": ["The remaining notes are on the crystal's structure and ground state.", "The crystal's relaxation began in space group P1 with 10 atoms in the primitive cell, and ended within 0.03 Å of the higher symmetry of space group P-1.", "Spin–orbit coupling takes the ground state's density of states at the Fermi level from 0.00 to 0.22 per eV per atom."]}, "run_times": {"this_property": ["Our DFT code, r²SCAN+rVV10 single point with density of states (10 atoms, 120 k-points, 720-point k-mesh for the density of states): 1.8 min on 16 vCPUs (Intel Xeon)."]}}